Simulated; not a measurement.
{"formula": "CuCrZrS4", "space_group": "P2", "property": "magnetic ordering temperature, exchange couplings and magnons", "method": {"name": "r²SCAN fit to collinear orders' energies, with a classical Monte Carlo", "program": "The DFT code and UppASD 6.0.2", "known_error": "On insulators in our tests, it came within a quarter of the measured ordering temperature for 8 of 17, and was mostly too high."}, "notes": ["The couplings are from the energies of collinear orders, with the relaxed crystal held. 19 runs were made, in cells of up to 28 atoms. The k-meshes have 36 to 72 points.", "The magnons are from linear spin-wave theory without anisotropy.", "The Curie–Weiss temperature is much rougher than an ordering temperature, and can have the wrong sign where couplings compete.", "A coupling's neighbours are the number of such pairs that an atom of its first site has, on average.", "With the same couplings, quantum spins S would have mean-field and Curie–Weiss temperatures (S + 1)/S times as large as these classical ones.", "For Cr, Mn, Fe and Ni, r²SCAN's couplings are about 1.2 to 2.2 times too strong (judging by Alaei et al., arXiv:2504.15764). Classical spins order too low, which partly hides that in the temperature.", "An element's sites are numbered as they come in the structure.", "The remaining notes are on the crystal's structure and ground state.", "r²SCAN can choose the wrong magnetic order, or give one to a crystal that really has none."], "caution": "Some of these results are doubtful; see the notes after them.", "structure": {"cell": {"a": 5.971, "b": 7.225, "c": 6.11, "beta": 97.44}, "sites": [["Cu", "1a", 0, 0, 0], ["Cu", "1a", 0, 0.4535, 0], ["Cr", "1c", 0.5, 0.3828, 0], ["Cr", "1d", 0.5, 0.1276, 0.5], ["Zr", "1c", 0.5, 0.8965, 0], ["Zr", "1d", 0.5, 0.62, 0.5], ["S", "2e", 0.2544, 0.8907, 0.3113], ["S", "2e", 0.2554, 0.6236, 0.8148], ["S", "2e", 0.2624, 0.1471, 0.7976], ["S", "2e", 0.2696, 0.369, 0.2959]], "relaxed_in": "r²SCAN", "starting_structure": "a calculated one from the Alexandria database"}, "values": {"neel_temperature_K": 44, "mean_field_temperature_K": 85, "curie_weiss_temperature_K": 67, "model_keeps_the_order": true, "magnon_bandwidth_meV": 22, "fastest_magnon_speed_km_per_s": 2.6, "slowest_magnon_speed_km_per_s": 0.83, "mean_spins_with_what_they_induce_μB": {"Cr1": 3.0, "Cr2": 3.0}, "chief_couplings": [{"pair": "Cr1–Cr2", "distance_Å": 3.57, "neighbours": 2, "spins": "parallel", "J_meV": 7.3}, {"pair": "Cr1–Cr2", "distance_Å": 6.19, "neighbours": 2, "spins": "opposed", "J_meV": 0.2}, {"pair": "Cr2–Cr2", "distance_Å": 5.97, "neighbours": 2, "spins": "parallel", "J_meV": 0.85}, {"pair": "Cr2–Cr2", "distance_Å": 6.11, "neighbours": 2, "spins": "parallel", "J_meV": 3.27}, {"pair": "Cr2–Cr2", "distance_Å": 7.22, "neighbours": 2, "spins": "opposed", "J_meV": -0.88}, {"pair": "Cr1–Cr1", "distance_Å": 6.11, "neighbours": 2, "spins": "parallel", "J_meV": 0.8}, {"pair": "Cr1–Cr1", "distance_Å": 7.22, "neighbours": 2, "spins": "opposed", "J_meV": -1.85}]}, "ground_state": {"method": "r²SCAN", "program": "dft", "energy_above_hull_meV_per_atom": 76, "magnetic_order": "antiferromagnetic"}, "notes_on_the_results": {"notes": ["They are fitted to E = −Σ J e·e over pairs of unit vectors, so a positive J favours parallel spins. There are 9 couplings, out to 7.2 Å, which take in those of longer bonds. Of the couplings, 2 are too small to tell from none, and taken as none. The fit misses the energies by 0.24 meV per spin, where those energies span 18 meV per spin. So large a misfit could hide weak couplings that matter, so the results are rough.", "All of one atom's couplings add up to: Cr1 +19.5, Cr2 +24.2 meV. In such a sum each counts as positive where it favours this order. In the model, parallel spins lie 2.3 meV per spin above this order, with the structure held.", "In the model this order is stable against every small turn, so no spiral, canting or other order lies lower.", "The remaining notes are on the crystal's structure and ground state.", "The crystal lies 76 meV per atom above another structure of this formula, one from the Materials Project in space group Imma.", "Without a U, the gap in r²SCAN of a compound with moments on an open d shell can be several times too narrow."]}, "run_times": {"this_property": ["r²SCAN single point, 17 runs (28 atoms, spin-polarised): from 14 s to 58 s (both of those: 36 k-points) on 16 vCPUs, summing to 9.7 min.", "r²SCAN single point, 2 runs (14 atoms, 72 k-points, spin-polarised): 36 s each on 4 vCPUs (Intel Xeon).", "UppASD, classical Heisenberg Monte Carlo temperature scan with the model's ground state and spin waves (4 spins and 18 couplings per cell, supercells of some thousands of spins): 24 s on 16 vCPUs (AMD EPYC).", "Together these used 2.8 vCPU-hours."]}}